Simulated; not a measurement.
{"formula": "CuAgZn2", "space_group": "P4/mmm", "property": "surface energy and work function", "of": {"face": "(1 0 0)", "termination": "half a plane of Zn, with CuAg at 1.47 Å beneath it as cut"}, "method": {"name": "r²SCAN on a slab", "program": "dft", "known_error": "In our r²SCAN tests, work functions were 0.2 eV too low on average and up to 0.7 (37 faces of 16 crystals), and five elements' mean surface energies within 21% of measurement; compounds' are untested."}, "notes": ["The surface stress is rough: in our test on one face of a metal, it went from 0.8 to 1.9 N/m with the mesh and the thickness.", "The cut leaves half of one plane on each side, and a face that ends in a whole plane can have very different values.", "The slab is bare and stoichiometric. A learned potential (PET-OMat) chose its cut and starting positions, from which r²SCAN relaxed it. A reconstruction may have been missed, and no other thickness was tried."], "values": {"surface_energy_J_per_m2": 1.36, "work_function_eV": 4.28, "tensile_surface_stress_averaged_over_directions_N_per_m": 1.9, "outer_atoms_move_out_from_slab_middle_A": {"Zn": -0.26}}, "structure": {"cell": {"a": 2.937, "c": 6.476}, "sites": [["Cu", "1a", 0, 0, 0], ["Ag", "1b", 0, 0, 0.5], ["Zn", "2h", 0.5, 0.5, 0.2215]], "relaxed_in": "r²SCAN", "starting_structure": "a calculated one from the Alexandria database", "slab": {"atoms": 40, "thickness_A": 14.7, "surface_cell": {"a": 2.94, "b": 12.95, "gamma": 90.0}}}, "ground_state": {"method": "r²SCAN", "program": "dft", "energy_above_hull_meV_per_atom": 24, "magnetic_order": "none"}, "notes_on_the_results": {"notes": ["The cut breaks 21.0 Ag–Zn (2.75 Å), 21.0 Cu–Zn (2.52 Å), 10.5 Zn–Zn (2.94 Å), 5.3 Ag–Ag (2.94 Å) and 5.3 Cu–Cu (2.94 Å) bonds per nm², for the two new faces together.", "Another cut of this face gives 1.37 J/m², as the mean of its two sides."]}, "run_times": {"this_property": ["The learned potential PET-OMat, first guess at the structure, which DFT may not use (4 atoms): 8 s on 4 vCPUs (Intel Xeon).", "The learned potential PET-OMat, screening and relaxations of candidate slabs, 3 runs (at most 112 atoms): from 31 s (1 face) to 1.9 min (14 faces) on 16 vCPUs, summing to 3.2 min.", "r²SCAN relaxation in a fixed cell (28 atoms, 65 k-points, cell with vacuum, 5 steps): 86 s on 4 vCPUs (Intel Xeon 6975P-C).", "r²SCAN single point, 3 runs: from 6 s (4 atoms, 3,971 k-points) to 80 s (28 atoms, 133 k-points, cell with vacuum) on 4 vCPUs (AMD EPYC), summing to 1.8 min.", "r²SCAN relaxation in a fixed cell (8 atoms, 169 k-points, cell with vacuum, 5 steps): 16 s on 4 vCPUs (Intel Xeon).", "r²SCAN relaxation in a fixed cell, 3 runs (cell with vacuum): from 18 s (16 atoms, 91 k-points, 4 steps) to 34 s (20 atoms, 78 k-points, 4 steps) on 16 vCPUs, summing to 77 s.", "r²SCAN single point, 3 runs: from 19 s (8 atoms, 361 k-points, cell with vacuum) to 31 s (8 atoms, 2,185 k-points) on 4 vCPUs (Intel Xeon), summing to 69 s.", "r²SCAN single point, 4 runs: from 12 s (16 atoms, 190 k-points, cell with vacuum) to 41 s (40 atoms, 95 k-points, cell with vacuum) on 16 vCPUs, summing to 94 s.", "Together these used 1.9 vCPU-hours.", "These runs were for 5 cuts of its faces together."]}}